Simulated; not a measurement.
{"formula": "Mg5Au2Bi2", "space_group": "Cmce", "property": "Bader charges", "method": {"name": "r²SCAN, with Bader's analysis of the density", "program": "our DFT code", "known_error": "In our tests on over 100 crystals, our DFT code's and VASP's mean charges of an element differed by 0.01 e in the median, and by about 0.3 e at most, in perchlorates, where our DFT code's match a calculation with all the electrons."}, "notes": ["A Bader charge is not an oxidation state: in a salt it's usually smaller, and in an alloy it also counts how the atoms share the space.", "Our own script averages the atoms' charges, and gives any maximum of the density on a bond between two like atoms of a non-metal or metalloid to those atoms.", "Electrons between the atoms, as in an electride, count as an atom's unless the density has a maximum there.", "The values leave out spin–orbit coupling."], "values": {"mean_charges_e": {"Mg": 1.55, "Au": -2.22, "Bi": -1.67}, "mean_basin_volumes_Å3": {"Mg": 7.1, "Au": 37.1, "Bi": 48.2}}, "structure": {"cell": {"a": 15.095, "b": 7.364, "c": 7.412}, "sites": [["Mg", "4a", 0, 0, 0], ["Mg", "16g", 0.1176, 0.1605, 0.3402], ["Au", "8f", 0, 0.1382, 0.6381], ["Bi", "8d", 0.2036, 0, 0]], "relaxed_in": "r²SCAN", "starting_structure": "a calculated one from the Alexandria database"}, "ground_state": {"method": "r²SCAN", "program": "our DFT code", "energy_above_hull_meV_per_atom": 68, "magnetic_order": "none"}, "run_times": {"this_property": ["Our DFT code, r²SCAN single point with Bader charges (18 atoms, 300 k-points): 29 s on 16 vCPUs (Intel Xeon)."]}}